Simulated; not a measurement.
{"formula": "HfNb2Mn", "space_group": "Immm", "property": "magnetic ground state among collinear orders", "method": {"name": "r²SCAN", "program": "dft", "known_error": "On metals of V to Ni other than oxides and halides in our tests, it told rightly whether a magnet has a net moment or is an antiferromagnet in 82 of 96, made strong magnets' net moments 14% too large on average, and gave moments to 13 of 22 that have no magnetic order. Its competing phases and elements may have used any of our builds. Put on one zero, their energies agreed within 0.13 meV per atom in nine of ten, but about one magnetic run in fifty ended in another state."}, "notes": ["The values leave out spin–orbit coupling."], "values": {"magnetic_order": "none", "kind_of_order_is_decided_in_this_method": true, "net_moment_μB_per_formula_unit": 0.0}, "structure": {"cell": {"a": 3.204, "b": 4.488, "c": 9.398}, "sites": [["Hf", "2a", 0, 0, 0], ["Nb", "4j", 0.5, 0, 0.2696], ["Mn", "2c", 0.5, 0.5, 0]], "relaxed_in": "r²SCAN", "starting_structure": "a calculated one from the Alexandria database"}, "ground_state": {"method": "r²SCAN", "program": "dft", "energy_above_hull_meV_per_atom": 115}, "notes_on_the_results": {"notes": ["This is the lowest state found from 13 collinear starts. With the two compared states relaxed and with the full k-points, the best magnetic state is antiferromagnetic, with moments of up to 2.6 μB, and lies 4.3 meV per Mn higher."]}}